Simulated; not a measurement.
{"formula": "Ti6MnAl2", "space_group": "P-62m", "property": "plasma frequency and Fermi velocity", "method": {"name": "r²SCAN", "program": "The DFT code and BoltzTraP2 26.3.1", "known_error": "In our tests on 28 metals, its plasma frequencies missed the measured ones by 13% in the median and were mostly too high, most of all in the magnets Fe and FeSn, at 1.7 and 2.6 times the measured."}, "notes": ["BoltzTraP2 interpolated the bands from 903 irreducible k-points. The sums over the Fermi surface are at 300 K, without spin–orbit coupling, averaged over magnetic domains. The plasma frequency is Drude's, unscreened. All electrons are taken to have one mean free path λ, which isn't calculated. Correlations that make electrons heavier are left out.", "These are the figures of the magnetic order that is given, and can change much with that order.", "The remaining notes are on the crystal's structure and ground state.", "r²SCAN can give a metal moments that are too large, or that the real one lacks, and can choose the wrong order."], "caution": "The crystal's structure or ground state is in some doubt; see the notes after the results.", "structure": {"cell": {"a": 7.492, "c": 3.05}, "sites": [["Ti", "3f", 0.3741, 0, 0], ["Ti", "3g", 0.7366, 0, 0.5], ["Mn", "1a", 0, 0, 0], ["Al", "2d", "1/3", "2/3", 0.5]], "relaxed_in": "r²SCAN", "starting_structure": "a calculated one from the Alexandria database"}, "values": {"plasma_frequency_eV": 1.24, "rms_fermi_velocity_1e5_m_per_s": 1.08, "resistivity_times_mean_free_path_1e-16_ohm_m2": 37.5, "lowest_plasma_frequency_eV": 1.14, "highest_plasma_frequency_eV": 1.42, "resistivity_times_mean_free_path_along_best_axis_1e-16_ohm_m2": 30.0, "resistivity_times_mean_free_path_along_worst_axis_1e-16_ohm_m2": 42.8}, "ground_state": {"method": "r²SCAN", "program": "dft", "energy_above_hull_meV_per_atom": 83, "magnetic_order": "antiferromagnetic"}, "notes_on_the_results": {"notes": ["The plasma frequency is 1.14 eV in the ab plane and 1.42 along c, with a root mean square of 1.24. On their own k-mesh, these sums have 0.83 states per eV and atom at the Fermi level.", "The resistivity times λ is 42.8 × 10⁻¹⁶ Ω m² in the ab plane and 30.0 along c, with a harmonic mean of 37.5.", "The remaining notes are on the crystal's structure and ground state.", "A non-collinear magnetic order, of which none was calculated, is likely to be lower.", "In its magnetic order, a distortion shifts atoms by up to 0.01 Å, which is averaged out in the structure that is given."]}, "run_times": {"this_property": ["r²SCAN single point with band energies, 8 runs (18 atoms, 300 k-points, spin-polarised): from 34 s (bands at 54 k-points) to 2.1 min (bands at 320 k-points) on 16 vCPUs (AMD EPYC), summing to 12 min.", "BoltzTraP2, band interpolation and Boltzmann transport, 4 runs (18 atoms, 22 bands): from 6 s (54 irreducible k-points) to 16 s (903 irreducible k-points) on 4 vCPUs (AMD EPYC), summing to 41 s.", "Together these used 3.3 vCPU-hours."]}}